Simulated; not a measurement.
{"formula": "Cu2ZnGa", "space_group": "Fm-3m", "property": "plasma frequency and Fermi velocity", "method": {"name": "r²SCAN", "program": "The DFT code and BoltzTraP2 26.3.1", "known_error": "In our tests on 28 metals, its plasma frequencies missed the measured ones by 13% in the median and were mostly too high, most of all in the magnets Fe and FeSn, at 1.7 and 2.6 times the measured."}, "notes": ["BoltzTraP2 interpolated the bands from 328 irreducible k-points. The sums over the Fermi surface are at 300 K, without spin–orbit coupling. The plasma frequency is Drude's, unscreened. All electrons are taken to have one mean free path λ, which isn't calculated. Correlations that make electrons heavier are left out."], "values": {"plasma_frequency_eV": 8.64, "rms_fermi_velocity_1e5_m_per_s": 14.4, "resistivity_times_mean_free_path_1e-16_ohm_m2": 9.49}, "structure": {"cell": {"a": 5.885}, "sites": [["Cu", "8c", 0.25, 0.25, 0.25], ["Zn", "4a", 0, 0, 0], ["Ga", "4b", 0.5, 0.5, 0.5]], "relaxed_in": "r²SCAN", "starting_structure": "a calculated one from the Alexandria database"}, "ground_state": {"method": "r²SCAN", "program": "dft", "energy_above_hull_meV_per_atom": 39, "magnetic_order": "none"}, "notes_on_the_results": {"notes": ["On their own k-mesh, these sums have 0.18 states per eV and atom at the Fermi level.", "The remaining notes are on the crystal's structure and ground state.", "Another structure of this formula, one from Alexandria in space group Pmmn, lies 15 meV per atom below the crystal."]}, "run_times": {"this_property": ["r²SCAN single point with band energies, 5 runs (4 atoms, 1,024 k-points): from 4 s (bands at 56 k-points) to 8 s (bands at 320 k-points) on 4 vCPUs (AMD EPYC), summing to 32 s.", "BoltzTraP2, band interpolation and Boltzmann transport, 3 runs (4 atoms, 4 bands): from 7 s (56 irreducible k-points) to 9 s (328 irreducible k-points) on 4 vCPUs (Intel Xeon), summing to 24 s.", "Together these used 3.7 vCPU-minutes."]}}